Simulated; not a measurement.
{"formula": "Ag2ZnAl", "space_group": "Imm2", "property": "relaxed structure and formation energy", "method": {"name": "r²SCAN", "program": "dft", "known_error": "On alloys and other crystals with few anions or none in our tests, it missed measured formation enthalpies by 0.05 eV per atom and volumes by 1.5% on average. Its competing phases and elements may have used any of our builds. Put on one zero, their energies agreed within 0.13 meV per atom in nine of ten, but about one magnetic run in fifty ended in another state."}, "notes": ["A learned potential took the relaxation's first steps, and DFT finished it. No distortion of lower symmetry was looked for, except any that an order of spins or orbitals brings, so the crystal may be unstable against one.", "The hull is built from a list of measured and predicted phases of these elements, in the same method. Most of those were relaxed by a learned potential and then loosely by DFT, which in a few left the potential's cell as it was.", "In our tests the cohesive energies of 22 transition metals missed by 0.4 eV per atom on average, and a compound carries its elements' errors in proportion.", "The states at the Fermi level are averaged over about 0.1 eV.", "A label such as Ag1 counts that element's sites, in the structure's order.", "The formation energy is relative to fcc Ag, hcp Zn and fcc Al."], "values": {"formation_energy_eV_per_atom": -0.019, "energy_above_hull_meV_per_atom": 31, "cohesive_energy_eV_per_atom": 2.72, "band_gap_eV": 0.0, "states_at_fermi_level_per_eV_per_atom": 0.18, "unenhanced_sommerfeld_coefficient_mJ_per_K2_per_mol_of_atoms": 0.43, "density_g_per_cm3": 8.09, "volume_Å3_per_atom": 15.8, "magnetic_order": "none", "dimensions_of_bonding": 3, "is_polar": true, "nearest_neighbours_Å": {"Zn–Al": 2.7, "Ag–Zn": 2.72, "Ag–Al": 2.73}, "neighbours": {"Ag1": "4 Al (2 at 2.73 and 2 at 3.20 Å), 4 Zn at 2.73 Å and 6 Ag (2 at 2.85, 2 at 3.10 and 2 at 3.12 Å)", "Ag2": "4 Zn (2 at 2.72 and 2 at 3.21 Å), 4 Al at 2.73 Å and 6 Ag (2 at 2.85, 2 at 3.10 and 2 at 3.12 Å)", "Zn": "2 Al at 2.70 Å, 8 Ag (2 at 2.72, 4 at 2.73 and 2 at 3.21 Å) and 2 Zn at 3.12 Å", "Al": "2 Zn at 2.70 Å, 8 Ag (6 at 2.73 and 2 at 3.20 Å) and 2 Al at 3.12 Å"}, "lowest_mixture_of_other_formulas": [{"formula": "AgAl", "space_group": "Pmmn", "share_of_atoms": 0.375, "formation_energy_eV_per_atom": -0.043, "structure_is_from": "Alexandria"}, {"formula": "AgZn2", "space_group": "Fd-3m", "share_of_atoms": 0.375, "formation_energy_eV_per_atom": -0.048, "structure_is_by_analogy": true}, {"formula": "Ag3Al", "space_group": "R3", "share_of_atoms": 0.25, "formation_energy_eV_per_atom": -0.064, "structure_is_from": "the Materials Project"}], "energy_above_that_mixture_meV_per_atom": 31}, "structure": {"cell": {"a": 3.118, "b": 4.479, "c": 9.053}, "sites": [["Ag", "2a", 0, 0, 0], ["Ag", "2b", 0, 0.5, 0.2362], ["Zn", "2a", 0, 0, 0.4902], ["Al", "2b", 0, 0.5, 0.747]], "relaxed_in": "r²SCAN", "before_relaxation": {"source": "a calculated one from the Alexandria database", "space_group": "Imm2", "cell": {"a": 3.133, "b": 4.533, "c": 9.224}, "sites": [["Ag", "2a", 0, 0, 0], ["Ag", "2b", 0, 0.5, 0.2356], ["Zn", "2a", 0, 0, 0.4875], ["Al", "2b", 0, 0.5, 0.7452]]}}, "notes_on_the_results": {"notes": ["Another structure of this formula, one from Alexandria in space group Pmm2, lies 4 meV per atom below the crystal, which counts as a tie, and has nearly the same volume.", "No lower state came from starting with parallel spins."]}, "run_times": {"relaxation_and_ground_state": ["The learned potential PET-MAD, first guess at the structure, which DFT may not use (4 atoms): 12 s on 4 vCPUs (AMD EPYC).", "r²SCAN single point, 4 runs (4 atoms): from 8 s (480 k-points, light settings) to 18 s (480 k-points, spin-polarised, light settings) on 4 vCPUs (Intel Xeon), summing to 48 s.", "r²SCAN relaxation (4 atoms, 576 k-points, 5 steps): 21 s on 4 vCPUs (Intel Xeon).", "r²SCAN relaxation (4 atoms, 3,456 k-points, 6 steps): 37 s on 16 vCPUs (Intel Xeon).", "r²SCAN single point with band energies (4 atoms, 648 k-points, bands at 520 k-points): 30 s on 4 vCPUs (Intel Xeon).", "Together these used 17 vCPU-minutes."]}}